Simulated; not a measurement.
{"material": "amorphous SiO₂/largely crystalline HfO₂ with an oxide layer of 75% Ti and 25% Sr", "family": "dipole layers between amorphous silica and largely crystalline hafnia", "design": {"dopant": "Ti", "codopant": "Sr", "share": 25}, "added_cations_1e14_per_cm2": {"Sr": 1.81, "Ti": 5.44}, "method": "Learned potentials made this structure. NEP89 quenched the two films, and PET-MAD relaxed them, and then, with every mass set to 25 u, melted the middle of the stack at 5000 K, held it at 3200 K for 4.5 ps, cooled it to 1400 K in 9 ps and then to 100 K, and relaxed it. r²SCAN at 500 eV (PAW, Γ point, dipole correction) then relaxed it for up to 12 steps, towards 0.12 eV/Å. Atoms tagged 0 stayed where the potentials put them, and those tagged 2 moved as one body. The undoped stacks' and crystalline oxides' values were calculated beforehand in the DFT code, with the same PAW files. A threshold shift is the vacuum step of a blank, which is the same stack with a layer of HfO₂, less this stack's.", "check_against_measurements": "This method missed its check: for six elements, differences between mean shifts were 0.32 V off, where 0.25 was allowed and predicting no change gives 0.44. That supports a large change's direction, and not its size. The other quantities are unchecked. Measured with Sr alone, in other stacks: the most negative of five caps of unknown dose (Kirsch et al., Applied Physics Letters, 2008), whose shifts were 0.25 to 0.6 V in size (Sivasubramani et al., VLSI Symposium 2007). Measured with Ti alone, in other stacks: about +0.25 V for 1 nm of its oxide (Maeng et al., Applied Physics Letters 96, 082905, 2010).", "limits": "There is no silicon channel, gate metal or fixed charge, and the layer was put at the interface by hand. The potentials have no explicit long-range electrostatics. PET-MAD's energies favour large dipoles more than r²SCAN's do, so it probably exaggerates differences between layers. The slab's free faces can set its gap. The melt's height is fixed by an assumed volume for each oxide, which the added thickness mostly repeats.", "note": "This is one small glass. Its step scatters from glass to glass by 0.6 to 1.2 V, depending on the layer, so only the mean of many is a prediction. A state's shares are as the DFT code divides it among the atoms, and another division would give other shares.", "zero_of_the_shifts": "The blank only adds HfO₂ to HfO₂, which should shift nothing, yet its vacuum step lies 0.26 ± 0.05 V from that of the stack with no layer, for an unknown cause. So the zero of these shifts is unsure by about that much, and those from the blank were mostly more negative than the measured ones.", "threshold_shift_of_all_cells_V": {"mean": -0.443, "standard_error": 0.079, "cells": 128, "mean_from_the_stack_with_no_layer": -0.178}, "r2SCAN": {"vacuum_step_hafnia_less_silica_eV": -0.688, "slab_gap_eV": 3.151, "highest_filled_state_shares": {"Si": 0.0, "O": 0.95, "Hf": 0.05, "Ti": 0.0, "Sr": 0.0}, "lowest_empty_state_shares": {"Si": 0.0, "O": 0.21, "Hf": 0.02, "Ti": 0.76, "Sr": 0.01}, "threshold_shift_V": -0.839, "largest_force_left_eV_per_angstrom": 0.052, "dopants": {"Sr": {"effective_coordination_number": 5.42, "oxygen_bond_angstrom": 2.572, "share_of_its_oxygens_on_Si": 0.31, "share_of_its_oxygens_on_Hf": 0.62}, "Ti": {"effective_coordination_number": 4.47, "oxygen_bond_angstrom": 1.873, "share_of_its_oxygens_on_Si": 0.18, "share_of_its_oxygens_on_Hf": 0.64}}, "Si_O_Si_bridges": 45, "oxygens_on_one_Si": 6, "O_O_bonds": 0}, "structure_from_the_learned_potentials": {"cell_angstrom": [10.5, 10.5, 29.0], "elements": "Si Si O O Si O Si O Si Si O O O O O O Si O O Si O O Si O O O O O Si O O O O Si O O Si Si O O Si O Si Si O O Si Si O O O O O O Si O O O O O O O Si O O Si O Si Si O O Si O O O Hf Hf O Hf Hf O Hf Hf O O O O O O Hf O O O O O O O O O Hf Hf O O O Hf Hf O O O Hf O O O O Hf O Hf O O Hf Hf O Hf Hf Hf Hf O O O O O Hf O Hf O O O O O Hf O O O Hf O O Ti O Ti O Ti Sr O O O O O O Sr Ti Ti Ti O O O O", "tags": "1010111100011110001000011011000000011001111000111010100111000110000100011122122211121221221112212221211211121222212111221211212111222211212111221111111111111111111111", "positions_angstrom": [[0.408, 3.74, 11.762], [3.743, 7.962, 6.204], [0.049, 7.308, 12.838], [6.683, 7.696, 8.099], [9.545, 6.464, 11.927], [1.304, 7.936, 9.485], [5.879, 9.774, 12.295], [2.697, 5.614, 9.22], [7.82, 4.75, 7.257], [2.595, 2.684, 7.534], [5.491, 1.182, 6.371], [3.909, 2.928, 12.693], [6.129, 5.629, 13.184], [4.665, 0.316, 12.822], [5.928, 9.978, 10.649], [7.615, 5.301, 8.776], [2.109, 6.927, 8.514], [10.08, 1.79, 8.37], [6.184, 6.631, 10.567], [6.416, 6.373, 8.984], [4.412, 10.348, 8.333], [3.906, 3.559, 7.853], [4.159, 0.345, 6.796], [7.174, 10.325, 13.119], [5.712, 8.206, 12.6], [9.396, 4.462, 7.094], [0.588, 3.836, 18.414], [4.401, 1.508, 10.56], [6.806, 7.455, 6.488], [1.114, 6.364, 7.382], [6.284, 1.548, 8.867], [2.072, 2.208, 8.97], [2.573, 7.153, 5.352], [4.028, 4.717, 8.974], [5.128, 5.672, 8.321], [10.392, 3.176, 10.36], [10.178, 8.061, 9.597], [6.64, 1.864, 7.302], [7.368, 5.939, 6.232], [1.906, 4.186, 11.434], [7.817, 1.333, 12.883], [9.816, 4.868, 12.214], [10.212, 10.476, 11.528], [9.496, 8.738, 6.56], [3.752, 9.564, 5.904], [1.523, 3.654, 6.86], [4.906, 1.793, 12.076], [0.602, 1.964, 9.576], [4.371, 4.29, 10.519], [0.493, 5.216, 5.164], [8.081, 6.982, 12.352], [6.892, 3.44, 7.024], [8.449, 2.151, 14.126], [9.544, 8.254, 8.121], [1.056, 6.641, 5.79], [9.702, 6.69, 10.324], [9.714, 9.251, 10.586], [0.81, 0.748, 10.614], [3.296, 7.754, 7.769], [2.926, 1.389, 6.643], [8.011, 1.134, 6.904], [8.967, 0.999, 11.777], [3.443, 4.313, 11.865], [10.473, 7.84, 5.607], [5.292, 7.533, 5.872], [9.605, 1.288, 6.876], [10.063, 10.273, 6.494], [5.248, 0.527, 9.572], [0.107, 3.94, 6.156], [7.954, 8.522, 6.017], [10.096, 2.412, 5.768], [6.486, 6.829, 12.153], [3.129, 9.336, 20.07], [8.237, 10.257, 17.187], [1.775, 4.045, 22.019], [8.495, 0.544, 23.401], [9.495, 3.991, 19.592], [4.493, 7.549, 21.825], [3.248, 0.546, 23.41], [5.909, 2.295, 22.3], [8.442, 4.635, 17.76], [9.085, 6.296, 16.412], [6.834, 5.809, 18.486], [9.746, 4.048, 21.814], [0.314, 2.219, 20.262], [9.744, 0.546, 21.818], [4.544, 2.299, 23.777], [5.654, 9.286, 20.179], [4.494, 0.549, 21.822], [0.662, 5.796, 22.3], [3.292, 2.342, 16.248], [8.675, 4.89, 14.918], [5.679, 0.347, 18.122], [9.743, 7.547, 21.815], [1.774, 7.548, 22.02], [0.298, 0.474, 18.089], [9.792, 2.298, 23.774], [7.352, 9.297, 23.824], [7.352, 5.792, 23.829], [6.818, 9.23, 18.464], [5.909, 9.296, 22.302], [5.878, 3.56, 15.453], [5.6, 7.549, 18.274], [2.101, 2.296, 23.836], [9.475, 7.611, 19.712], [9.61, 0.679, 19.744], [3.084, 2.293, 19.481], [2.102, 9.296, 23.835], [0.457, 9.322, 20.213], [3.246, 7.546, 23.412], [7.024, 0.546, 22.009], [4.494, 4.053, 21.825], [1.774, 0.546, 22.022], [2.547, 7.65, 18.33], [0.661, 2.295, 22.304], [5.516, 2.298, 20.192], [1.654, 5.702, 18.406], [5.649, 5.737, 20.16], [9.793, 9.292, 23.775], [8.498, 7.542, 23.401], [1.793, 2.218, 17.779], [7.351, 2.293, 23.823], [4.329, 0.6, 19.632], [4.159, 7.524, 19.744], [0.66, 9.295, 22.303], [10.117, 3.409, 14.622], [7.024, 4.046, 22.01], [9.512, 8.085, 15.439], [8.452, 2.258, 19.283], [1.082, 4.849, 14.372], [7.021, 7.544, 22.017], [3.246, 4.045, 23.411], [9.793, 5.793, 23.772], [8.497, 4.043, 23.399], [0.389, 5.999, 19.98], [8.362, 9.388, 19.792], [4.544, 5.796, 23.786], [8.338, 5.83, 19.952], [2.101, 5.796, 23.831], [4.289, 3.955, 19.708], [2.978, 4.209, 17.892], [8.183, 7.432, 17.982], [4.546, 9.298, 23.781], [5.907, 5.793, 22.308], [0.07, 8.382, 18.01], [3.66, 5.342, 15.566], [9.905, 9.591, 16.781], [6.493, 2.144, 12.254], [2.445, 5.958, 14.332], [3.153, 5.726, 19.911], [0.413, 8.545, 14.184], [7.127, 2.156, 17.273], [0.616, 10.024, 15.49], [2.77, 0.272, 18.076], [1.986, 7.75, 14.563], [0.442, 9.997, 12.894], [0.586, 2.423, 15.97], [3.446, 5.613, 12.807], [2.106, 1.118, 14.287], [6.764, 4.996, 14.806], [1.776, 9.358, 18.768], [4.233, 3.89, 16.455], [0.486, 2.644, 12.972], [5.509, 4.16, 18.011], [0.428, 5.966, 16.838], [6.82, 6.119, 16.169]]}, "structure_after_r2SCAN": {"cell_angstrom": [10.5, 10.5, 29.0], "elements": "Si Si O O Si O Si O Si Si O O O O O O Si O O Si O O Si O O O O O Si O O O O Si O O Si Si O O Si O Si Si O O Si Si O O O O O O Si O O O O O O O Si O O Si O Si Si O O Si O O O Hf Hf O Hf Hf O Hf Hf O O O O O O Hf O O O O O O O O O Hf Hf O O O Hf Hf O O O Hf O O O O Hf O Hf O O Hf Hf O Hf Hf Hf Hf O O O O O Hf O Hf O O O O O Hf O O O Hf O O Ti O Ti O Ti Sr O O O O O O Sr Ti Ti Ti O O O O", "tags": "1010111100011110001000011011000000011001111000111010100111000110000100011122122211121221221112212221211211121222212111221211212111222211212111221111111111111111111111", "positions_angstrom": [[0.377, 3.74, 11.723], [3.743, 7.962, 6.204], [0.037, 7.287, 12.787], [6.683, 7.696, 8.099], [9.504, 6.457, 11.901], [1.296, 7.927, 9.489], [5.849, 9.792, 12.29], [2.696, 5.614, 9.216], [7.82, 4.75, 7.257], [2.595, 2.684, 7.534], [5.491, 1.182, 6.371], [3.891, 2.955, 12.676], [6.024, 5.61, 13.061], [4.634, 0.332, 12.802], [5.915, 9.992, 10.646], [7.615, 5.301, 8.776], [2.109, 6.927, 8.514], [10.08, 1.79, 8.37], [6.156, 6.683, 10.54], [6.416, 6.373, 8.984], [4.412, 10.348, 8.333], [3.906, 3.559, 7.853], [4.159, 0.345, 6.796], [7.139, 10.347, 13.118], [5.686, 8.224, 12.601], [9.396, 4.462, 7.094], [0.351, 3.884, 18.289], [4.363, 1.509, 10.538], [6.806, 7.455, 6.488], [1.114, 6.364, 7.382], [6.284, 1.548, 8.867], [2.072, 2.208, 8.97], [2.573, 7.153, 5.352], [4.028, 4.717, 8.974], [5.128, 5.672, 8.321], [10.365, 3.2, 10.311], [10.17, 8.055, 9.594], [6.64, 1.864, 7.302], [7.368, 5.939, 6.232], [1.889, 4.131, 11.398], [7.769, 1.347, 12.831], [9.771, 4.858, 12.178], [10.161, 10.49, 11.488], [9.496, 8.738, 6.56], [3.752, 9.564, 5.904], [1.523, 3.654, 6.86], [4.866, 1.808, 12.052], [0.6, 1.979, 9.569], [4.372, 4.286, 10.509], [0.493, 5.216, 5.164], [8.04, 6.97, 12.338], [6.892, 3.44, 7.024], [8.372, 2.178, 14.072], [9.544, 8.254, 8.121], [1.056, 6.641, 5.79], [9.666, 6.688, 10.301], [9.683, 9.259, 10.55], [0.783, 0.765, 10.607], [3.296, 7.754, 7.769], [2.926, 1.389, 6.643], [8.011, 1.134, 6.904], [8.906, 1.001, 11.719], [3.417, 4.327, 11.836], [10.473, 7.84, 5.607], [5.292, 7.533, 5.872], [9.605, 1.288, 6.876], [10.063, 10.273, 6.494], [5.237, 0.536, 9.571], [0.107, 3.94, 6.156], [7.954, 8.522, 6.017], [10.096, 2.412, 5.768], [6.444, 6.851, 12.122], [2.837, 9.377, 19.918], [7.962, 10.28, 17.0], [1.454, 4.096, 21.853], [8.173, 0.595, 23.235], [9.22, 4.035, 19.429], [4.172, 7.601, 21.66], [2.926, 0.597, 23.244], [5.587, 2.347, 22.134], [8.216, 4.696, 17.623], [8.856, 6.361, 16.286], [6.566, 5.854, 18.331], [9.424, 4.099, 21.649], [0.014, 2.26, 20.092], [9.423, 0.598, 21.653], [4.222, 2.35, 23.611], [5.352, 9.33, 19.999], [4.172, 0.601, 21.657], [0.34, 5.847, 22.135], [3.11, 2.365, 16.139], [8.522, 4.932, 14.804], [5.406, 0.392, 17.954], [9.421, 7.598, 21.65], [1.453, 7.599, 21.855], [0.006, 0.515, 17.926], [9.471, 2.35, 23.609], [7.031, 9.348, 23.659], [7.03, 5.843, 23.664], [6.533, 9.272, 18.294], [5.587, 9.347, 22.137], [5.687, 3.55, 15.317], [5.325, 7.588, 18.102], [1.78, 2.348, 23.67], [9.178, 7.658, 19.561], [9.315, 0.73, 19.586], [2.805, 2.343, 19.352], [1.781, 9.348, 23.669], [0.16, 9.37, 20.044], [2.925, 7.597, 23.246], [6.702, 0.597, 21.843], [4.172, 4.105, 21.659], [1.452, 0.597, 21.856], [2.282, 7.692, 18.17], [0.34, 2.347, 22.138], [5.227, 2.343, 20.027], [1.387, 5.73, 18.259], [5.347, 5.792, 19.986], [9.472, 9.344, 23.609], [8.176, 7.594, 23.236], [1.557, 2.264, 17.66], [7.029, 2.345, 23.658], [4.055, 0.646, 19.471], [3.878, 7.561, 19.575], [0.339, 9.346, 22.138], [10.009, 3.491, 14.523], [6.703, 4.097, 21.844], [9.326, 8.128, 15.286], [8.174, 2.306, 19.095], [1.038, 4.865, 14.27], [6.699, 7.595, 21.851], [2.925, 4.097, 23.246], [9.471, 5.845, 23.606], [8.175, 4.095, 23.234], [0.087, 6.052, 19.801], [8.065, 9.443, 19.626], [4.222, 5.848, 23.621], [8.028, 5.891, 19.811], [1.779, 5.848, 23.666], [4.019, 4.002, 19.549], [2.735, 4.253, 17.723], [7.907, 7.477, 17.828], [4.224, 9.35, 23.615], [5.585, 5.845, 22.142], [-0.214, 8.407, 17.851], [3.554, 5.423, 15.44], [9.661, 9.646, 16.645], [6.455, 2.151, 12.194], [2.35, 6.032, 14.213], [2.858, 5.767, 19.757], [0.313, 8.56, 14.144], [6.906, 2.149, 17.06], [0.465, 10.039, 15.418], [2.496, 0.318, 17.929], [1.902, 7.811, 14.548], [0.374, 10.003, 12.851], [0.421, 2.467, 15.86], [3.374, 5.678, 12.7], [1.983, 1.11, 14.24], [6.608, 4.976, 14.696], [1.505, 9.389, 18.618], [4.033, 3.923, 16.321], [0.402, 2.644, 12.924], [5.273, 4.189, 17.857], [0.195, 5.987, 16.655], [6.599, 6.137, 16.017]]}, "run_times": ["melt and quench of 2 cells with the learned potential PET-MAD, 64 runs (166 atoms): 2,059 to 6,243 s each on 4 vCPUs (AMD EPYC, Intel Xeon).", "r²SCAN relaxation, 128 runs (166 atoms): 95 to 902 s each on 16 vCPUs (AMD EPYC, Intel Xeon).", "HSE06 single point, 4 runs (166 atoms): 474 to 616 s each on 16 vCPUs (AMD EPYC)."]}